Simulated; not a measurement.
{"formula": "Cs8Br4Cl3", "space_group": "C2/m", "property": "magnetic ground state among collinear orders", "method": {"name": "r²SCAN+rVV10", "program": "dft", "known_error": "On insulators without a U in our tests, it told rightly whether a magnet has a net moment or is an antiferromagnet in 124 of 135, missed measured ordered moments by 0.4 μB on average, and gave an order to 9 of 22 that really have none. Its competing phases and elements may have used any of our builds. Put on one zero, their energies agreed within 0.13 meV per atom in nine of ten, but about one magnetic run in fifty ended in another state."}, "notes": ["The moments are spins alone, and a site's is that within a sphere whose radius is about 0.4 of its atom's shortest bond.", "A label such as Cs2 counts that element's sites, in the structure's order."], "caution": "Some of these results are doubtful; see the notes after them.", "structure": {"cell": {"a": 14.216, "b": 14.216, "c": 10.061, "beta": 135.04}, "sites": [["Cs", "4g", 0, 0.2541, 0], ["Cs", "4h", 0, 0.2481, 0.5], ["Cs", "4i", 0.2522, 0, 0.5081], ["Cs", "4i", 0.2525, 0, 0.9962], ["Br", "2a", 0, 0, 0], ["Br", "2d", 0, 0.5, 0.5], ["Br", "4e", 0.25, 0.25, 0], ["Cl", "2b", 0, 0.5, 0], ["Cl", "4f", 0.25, 0.25, 0.5]], "relaxed_in": "r²SCAN+rVV10", "starting_structure": "a calculated one from the Alexandria database"}, "values": {"magnetic_order": "antiferromagnetic", "kind_of_order_is_decided_in_this_method": true, "net_moment_μB_per_formula_unit": 0.0, "site_moments_μB": {"Cs2": [0.02, -0.02], "Cs3": [0.02, -0.02], "Cs4": [0.02, -0.02]}, "list_of_orders": [{"order": "spins opposed in none of the Cs3–Cs4 pairs at 4.98 Å, half of the Cs2–Cs3 pairs at 5.06 Å, none of the Cs4–Cs4 pairs at 6.98 Å, none of the Cs3–Cs3 pairs at 6.99 Å and half of the Cs2–Cs2 pairs at 7.11 Å", "energy_meV_per_magnetic_atom": -2.9}, {"order": "spins opposed in all of the Cs3–Cs4 pairs at 4.98 Å, half of the Cs2–Cs3 pairs at 5.06 Å, all of the Cs4–Cs4 pairs at 6.98 Å, all of the Cs3–Cs3 pairs at 6.99 Å and half of the Cs2–Cs2 pairs at 7.11 Å", "energy_meV_per_magnetic_atom": -2.8}, {"order": "the ground state's order (spins opposed in all of the Cs3–Cs4 pairs at 4.98 Å, none of the Cs2–Cs3 pairs at 5.06 Å, all of the Cs4–Cs4 pairs at 6.98 Å, all of the Cs3–Cs3 pairs at 6.99 Å and half of the Cs2–Cs2 pairs at 7.11 Å)", "energy_meV_per_magnetic_atom": -1.9}, {"order": "parallel spins", "energy_meV_per_magnetic_atom": 0}]}, "ground_state": {"method": "r²SCAN+rVV10", "program": "dft", "energy_above_hull_meV_per_atom": 56}, "notes_on_the_results": {"notes": ["By their coarse meshes of k-points, the list's energies can be several meV off.", "Spins are parallel out to 4.91 Å, and opposed in all of the Cs3–Cs4 pairs at 4.98 Å and in none of the Cs2–Cs4 pairs at 4.99 Å. Each spin is spread over several atoms or lies between them. The spin density's absolute value adds up to 0.97 μB per formula unit, and the moments within atomic spheres, without their signs, to 0.12. The state that counts as parallel spins has a net moment of 1.00 μB per formula unit.", "This is the lowest state found from 21 collinear starts. The list's distances and energies, per magnetic atom, are from rougher runs with fewer k-points, on the structure relaxed from parallel spins. With the full k-points, and relaxed only where that promised a gain, this state lies 1.0 meV per magnetic atom below parallel spins. Relaxing this order promised next to no gain, so its structure is the one to which the parallel start relaxed. Most of the moment lies outside the spheres of the atoms that count as magnetic, so these energies aren't couplings between those atoms' spins. The list leaves out the starts that lost their opposed spins, or that were compared only on other k-points, and some higher states. On the structure relaxed from parallel spins, this order lies 1.0 meV per magnetic atom below them with the full k-points, and 1.0 below them with a finer mesh. The atoms that count as magnetic here are 3/4 of the Cs."]}}